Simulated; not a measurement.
{"formula": "Sr4PtO6", "space_group": "R-3c", "property": "large polarons", "method": {"name": "r²SCAN, by Fröhlich's model and Feynman's solution of it, from the band masses, the Born charges and the vibrations at Γ", "program": "dft", "known_error": "In our tests on six simple semiconductors and halides, the electrons' coupling lay within 20% of the value that follows from measurements in five (listed by Devreese, arXiv:cond-mat/0004497) and was half of it in CuCl (whose measured phonon we took from memory), and holes, edges of d or f bands and compounds of Pb, Bi or Po weren't tested."}, "notes": ["Spin–orbit coupling is left out. Where an edge is made of the levels of Pt, other than s levels, it can change that carrier's mass severalfold, and the other values change with the mass.", "Masses are in electron masses, at the polar phonons' energy from each band edge, and α is the Fröhlich coupling. The model leaves out short-range forces, which can trap a carrier whatever its α.", "Here k is in the reciprocal vectors of the cell that is given.", "The remaining notes are on the crystal's structure and ground state.", "In our tests on compounds of Rh, Ir, Pd, Pt or Au with oxygen or a halogen, the gap in r²SCAN was typically 30 to 50% narrower than HSE06's, which may itself be too wide."], "values": {"electron_frohlich_coupling": 5.65, "electron_polaron_binding_meV": null, "electron_polaron_mass_m_e": null, "hole_frohlich_coupling": null, "hole_polaron_binding_meV": null, "hole_polaron_mass_m_e": null, "mean_longitudinal_polar_phonon_meV": 47}, "structure": {"cell": {"a": 9.749, "c": 11.913}, "sites": [["Sr", "6a", 0, 0, 0.25], ["Sr", "18e", 0.368, 0, 0.25], ["Pt", "6b", 0, 0, 0], ["O", "36f", 0.0272, 0.1852, 0.4]], "relaxed_in": "r²SCAN", "starting_structure": "a measured one from the Crystallography Open Database"}, "ground_state": {"method": "r²SCAN", "program": "dft", "energy_above_hull_meV_per_atom": 0, "magnetic_order": "none"}, "notes_on_the_results": {"notes": ["ε∞ is 4.25 and ε₀ is 14.0, and 1/ε∞ − 1/ε₀, as a mean over directions, is 0.164. The longitudinal polar modes that screen most lie between 21 and 72 meV. One mean stands for them only roughly.", "Electrons, at Γ: the conductivity mass is 3.8, and α uses ⟨√m⟩² = 3.9, over 2 bands. Summed over the polar modes, α is 5.65, and with a mean phonon of 47 meV the length √(ħ/2mω) is 4.5 Å. The polaron is bound by 295 meV, and its mass is 76. With the band's anisotropy, the coupling adds to the polaron's mass, to first order, as α = 8.05 would in a round band. The bands' mixing, which is left out, would make the polaron heavier. By direction and band, the masses run from about 1.6 to 31 or more, so one mass stands for them only roughly. The polaron's binding and mass count as no value, since so strongly coupled a carrier may well trap itself and hop, which a large polaron's model doesn't describe. The conductivity mass and the polaron's mass are unsure, since they depend on how the band is interpolated and averaged between the calculated directions.", "Holes, at Γ: the conductivity mass is 1.7, and α uses ⟨√m⟩² = 1.7. Summed over the polar modes, α is 3.74, and with a mean phonon of 47 meV the length √(ħ/2mω) is 7.0 Å. The polaron is bound by 184 meV, and its mass is 4.0. None of these numbers for the holes counts as a value, since in r²SCAN another valley at a point near k = (0.5, 0.5, 0), or a flat stretch of the band, lies within 0.05 eV of their edge, and the model leaves that out.", "Each band within 0.12 eV of an edge is calculated out to 0.4 Å⁻¹ from it, and interpolated smoothly between the calculated directions. The conductivity mass is from the carriers' mean squared speed in those bands, by Boltzmann's weights. Their kT is set to two fifths of the phonons' energy, so that a parabolic band's current would be carried at that energy.", "For the coupling and the range of masses, a band is taken as a parabola in each direction, which understates α and the polaron's mass where it flattens further out. Where it doesn't reach the phonons' energy, the parabola is fitted where it comes nearest to that, and is rough. In the coupling, a split-off band counts by its Boltzmann factor at 300 K, or is left out if it's over 0.04 eV away and flat in some direction. A polaron's mass is the conductivity mass times the factor that Feynman's whole solution gives for the ellipsoid that best fits its band."]}, "run_times": {"this_property": ["r²SCAN DFPT Γ-point phonons, permittivity and Born charges with their ground state (22 atoms, 54 k-points, 54-point k-mesh for the density and further k-points of its own for the field's response): 59 s on 16 vCPUs (AMD EPYC).", "r²SCAN single point with band energies, 3 runs (22 atoms, 32 k-points): from 8 s (bands at 31 k-points) to 12 s (bands at 56 k-points) on 16 vCPUs (AMD EPYC), summing to 28 s.", "r²SCAN single point with band energies, 7 runs (22 atoms, 32 k-points): from 10 s (bands at 7 k-points) to 36 s (bands at 38 k-points) on 4 vCPUs, summing to 2.2 min.", "Together these used 32 vCPU-minutes."]}}